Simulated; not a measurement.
{"formula": "La4PtN2Te2", "space_group": "C2/m", "property": "spin–orbit splittings at the band edges", "method": {"name": "r²SCAN with spin–orbit coupling", "program": "dft", "known_error": "In our tests on 11 semiconductors with no atom heavier than tellurium, r²SCAN's split-off energies were typically 5% under the measured ones (in Carrier and Wei, arXiv:cond-mat/0403409), while its gaps are usually too narrow, and its spin splittings have had only one test against measurement (Sakano et al., arXiv:1205.3005)."}, "notes": ["The bands, and so the gap, were made self-consistent with spin–orbit coupling, with no atom moved.", "The crystal has an inversion, which with time reversal keeps every level twofold, so no band's spins are split.", "Coordinates of k are in the reciprocal axes of the conventional cell.", "The remaining notes are on the crystal's structure and ground state.", "Without spin–orbit coupling, a narrow gap in r²SCAN+rVV10 of a compound of Sb, Te, Hg or Tl can be too wide as well as too narrow.", "With spin–orbit coupling a gap in r²SCAN+rVV10 is usually too narrow, so it needn't be nearer the real one than the gap without."], "structure": {"cell": {"a": 15.947, "b": 4.184, "c": 7.592, "beta": 109.61}, "sites": [["La", "4i", 0.2121, 0, 0.1589], ["La", "4i", 0.4625, 0, 0.2358], ["Pt", "2a", 0, 0, 0], ["N", "4i", 0.3274, 0, 0.0185], ["Te", "4i", 0.1299, 0, 0.5312]], "relaxed_in": "r²SCAN+rVV10", "starting_structure": "a calculated one from the Alexandria database"}, "values": {"r²SCAN_gap_without_the_coupling_eV": 1.09, "r²SCAN_gap_with_the_coupling_eV": 0.92, "valence_top_at": "zone-boundary point k = (0, 0, 0.5)", "conduction_bottom_at": "near k = (0.32, 0, −0.37)", "valence_spin_splitting_meV": 0, "valence_spin_splitting_coefficient_α_eV_Å": 0, "conduction_spin_splitting_meV": 0, "conduction_spin_splitting_coefficient_α_eV_Å": 0}, "ground_state": {"method": "r²SCAN+rVV10", "program": "dft", "energy_above_hull_meV_per_atom": 65, "magnetic_order": "none"}, "notes_on_the_results": {"notes": ["Without the coupling, the valence edge at the zone-boundary point k = (0, 0, 0.5) has three levels within 295 meV. With it, the second pair of levels there lies 295 meV lower than the first, and the third 372 meV lower. The closest fit to one threefold level has a split-off energy of 234 meV, with the reverse of the coupling's sign in p orbitals. That doesn't count as a value, since the fit misses one of the levels by 34 meV.", "Without the coupling, the conduction edge isn't a threefold level that lies clear of the other bands, so it gets no split-off energy."]}, "run_times": {"this_property": ["r²SCAN single point, 2 runs (9 atoms): 10 s (48 k-points) and 20 s (160 k-points) on 4 vCPUs (AMD EPYC).", "r²SCAN single point with band energies, 3 runs (9 atoms, 48 k-points): from 14 s (bands at 26 k-points) to 17 s (bands at 45 k-points) on 4 vCPUs (AMD EPYC), summing to 47 s.", "r²SCAN+SOC single point with band energies (9 atoms, 48 k-points, with a search for the band edges over many further k-points): 16 s on 16 vCPUs (AMD EPYC).", "Together these used 9.4 vCPU-minutes."]}}